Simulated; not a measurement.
{"formula": "Na3MnNp2N6", "space_group": "C2/m", "property": "effective masses", "method": {"name": "r²SCAN without spin–orbit coupling or phonons, as the bare bands' conductivity masses, averaged over each edge's carriers at 300 K", "program": "The DFT code and BoltzTraP2 26.3.1"}, "notes": ["A carrier's mass is the harmonic mean over directions.", "The distance to the next band is the least at one k-point, among the states within 0.1 eV of the edge.", "The moments are held in their order, which a real crystal may have lost at 300 K. Another order, even of nearly the same energy, can halve or double a heavy mass.", "Values are capped at 50 mₑ. A heavier mass is only rough, and the interpolation's noise can make it far too light.", "In reality an actinide's 5f bands are much changed by spin–orbit coupling and by correlation, which are left out, so the figures for any edge that is made of them are only a rough guide.", "The remaining notes are on the crystal's structure and ground state.", "One of its competing phases is an azide, and r²SCAN makes azides too stable beside N₂. So an azide can seem stable though the real one would release energy by giving off N₂.", "A partly filled 5f shell has several states in r²SCAN, and a calculation can end in one that is up to 0.1 eV per atom above the lowest, with another gap and another ranking of the magnetic orders.", "The ground state's moments on neptunium are the spins alone, without the orbital moments that spin–orbit coupling brings. The real moments on neptunium, and their order, may be quite different, or they may vanish.", "r²SCAN puts the filled 5f levels of neptunium too high and the empty ones too low, so the real gap may be much wider than r²SCAN's.", "r²SCAN can choose the wrong magnetic order, or give one to a crystal that really has none."], "caution": "Some of these results are doubtful; see the notes after them.", "structure": {"cell": {"a": 5.514, "b": 10.4, "c": 5.786, "beta": 105.08}, "sites": [["Na", "2a", 0, 0, 0], ["Na", "4g", 0, 0.3434, 0], ["Mn", "2d", 0, 0.5, 0.5], ["Np", "4h", 0, 0.1636, 0.5], ["N", "4i", 0.239, 0, 0.6832], ["N", "8j", 0.2453, 0.1683, 0.3052]], "relaxed_in": "r²SCAN", "starting_structure": "a calculated one from the Alexandria database"}, "values": {"electron_mass_mₑ": 2.2, "electron_masses_by_direction_mₑ": {"along a": 1.2, "along b": 2.2, "normal to the ab plane": 25}, "electron_density_of_states_mass_mₑ": 3.0, "effective_density_of_conduction_states_at_300_K_per_cm3": 1.3e+20, "distance_to_the_next_conduction_band_of_its_spin_eV": 0.29, "hole_mass_mₑ": 10, "hole_masses_by_direction_mₑ": {"at 2° from [101]": 5.8, "along [10−1]": 9.4, "along b": "over 50"}, "hole_density_of_states_mass_mₑ": 7.4, "effective_density_of_valence_states_at_300_K_per_cm3": 5.1e+20, "distance_to_the_next_valence_band_of_its_spin_eV": 0.16}, "ground_state": {"method": "r²SCAN", "program": "dft", "energy_above_hull_meV_per_atom": 27, "magnetic_order": "antiferromagnetic"}, "notes_on_the_results": {"notes": ["Holes: 5.76 mₑ at 2° from [101], 9.37 along [10−1] and 69 along b, with a harmonic mean of 10.2. Their density-of-states mass, with all bands and valleys, is 7.44 mₑ. At the edge's own wavevector, the next band of its spin lies 0.37 eV lower. Among the states within 0.1 eV of the edge, that vertical distance falls to about 0.16 eV.", "HSE06 puts a band edge in another valley, so the masses may differ from these.", "The gap of these bands, 0.72 eV, is well under HSE06's, 1.94, so their edges may be other states than the real ones, or have other shapes.", "The magnetic cell is twice as large as the crystal's primitive cell. That folds the bands, so the next band can be the same one, brought from another wavevector."], "on_the_method": {"known_error": "We have no test on magnets or on bands as narrow as its holes', whose masses depend strongly on the functional, and whose real carriers often hop as small polarons."}}, "run_times": {"this_property": ["r²SCAN single point with band energies, 5 runs (24 atoms, 144 k-points, spin-polarised): from 93 s (bands at 58 k-points) to 3.4 min (bands at 179 k-points) on 16 vCPUs (Intel Xeon), summing to 14 min.", "BoltzTraP2, band interpolation and Boltzmann transport (24 atoms, 14 bands, 486 irreducible k-points): 11 s on 4 vCPUs (AMD EPYC).", "Together these used 3.6 vCPU-hours."]}}